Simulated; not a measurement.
{"formula": "MnF2", "space_group": "Fm-3m", "property": "magnetic ordering temperature, exchange couplings and magnons", "method": {"name": "r²SCAN+U (U = 1.7 eV on Mn) fit to collinear orders' energies, with a classical Monte Carlo", "program": "The DFT code and UppASD 6.0.2", "known_error": "On oxides and fluorides with a U it was mostly too low, and came within a quarter of the measured ordering temperature for 7 of 9 in our first test but only 1 of 11 in a second, where it gave 0.1 to 2 times the measured one, and it was far too high for a ferromagnetic iodide."}, "notes": ["The couplings are from the energies of collinear orders, with the relaxed crystal held. 14 runs were made, in cells of up to 12 atoms. The k-meshes have 75 to 196 points.", "The Curie–Weiss temperature is much rougher than an ordering temperature, and can have the wrong sign where couplings compete.", "A coupling's neighbours are the number of such pairs that an atom of its first site has, on average.", "With the same couplings, quantum spins S would have mean-field and Curie–Weiss temperatures (S + 1)/S times as large as these classical ones.", "With a U the couplings and magnons may still be too strong. Classical spins order too low, which can hide that in the temperature.", "The remaining notes are on the crystal's structure and ground state.", "In our tests on five chlorides and bromides, the gap in r²SCAN with a U was up to 1.5 eV too narrow. We have tested no fluoride, whose gap may be several eV too narrow.", "r²SCAN+U can choose the wrong magnetic order, or give one to a crystal that really has none."], "caution": "Some of these results are doubtful; see the notes after them.", "values": {"neel_temperature_K": 4.7, "mean_field_temperature_K": 12, "curie_weiss_temperature_K": -41, "model_keeps_the_order": true, "magnon_bandwidth_meV": 1.7, "fastest_magnon_speed_km_per_s": 0.59, "mean_spins_with_what_they_induce_μB": {"Mn": 5.0}, "chief_couplings": [{"pair": "Mn–Mn", "distance_Å": 3.66, "neighbours": 12, "spins": "67% opposed", "J_meV": -0.83}, {"pair": "Mn–Mn", "distance_Å": 5.17, "neighbours": 6, "spins": "33% opposed", "J_meV": -0.17}, {"pair": "Mn–Mn", "distance_Å": 6.34, "neighbours": 24, "spins": "33% opposed", "J_meV": 0.01}, {"pair": "Mn–Mn", "distance_Å": 7.32, "neighbours": 12, "spins": "67% opposed", "J_meV": -0.01}]}, "measured": ["Measured on MnF2 (P42/mnm): Curie-Weiss temperature -97 K (fitted from 200 to 300 K, from the magnetic susceptibility).", "Measured on MnF2 (body-centred tetragonal, P42/mnm): Curie-Weiss temperature -82 K.", "Measured on MnF2 (phase not stated): Curie-Weiss temperature -82 K (body-centred tetragonal magnetic ion lattice).", "Measured on MnF2 (rutile, P42/mnm): Néel temperature 67 K.", "Measured on MnF2 (P42/mnm): Néel temperature 67.3 K (polycrystal, heat capacity).", "Measured on MnF2 (phase not stated): Néel temperature 67.3 K (tetragonal)."], "structure": {"cell": {"a": 5.173}, "sites": [["Mn", "4a", 0, 0, 0], ["F", "8c", 0.25, 0.25, 0.25]], "relaxed_in": "r²SCAN+U (U = 1.7 eV on Mn)", "starting_structure": "a calculated one from the Alexandria database"}, "ground_state": {"method": "r²SCAN+U", "program": "dft", "energy_above_hull_meV_per_atom": 27, "magnetic_order": "antiferromagnetic"}, "notes_on_the_results": {"notes": ["They are fitted to E = −Σ J e·e over pairs of unit vectors, so a positive J favours parallel spins. There are 4 couplings, out to 7.3 Å, which take in those of longer bonds. The fit misses the energies by 0.00 meV per spin, where those energies span 6.9 meV per spin.", "All of one atom's couplings add up to: Mn +3.10 meV. In such a sum each counts as positive where it favours this order. In the model, parallel spins lie 6.9 meV per spin above this order, with the structure held.", "In the model this order is stable against every small turn, so no spiral, canting or other order lies lower.", "Couplings that oppose this order cancel 57% of those that favour it. The Monte Carlo's figure is sensitive to errors in that share.", "The magnons are from linear spin-wave theory without anisotropy. The lowest branch's long waves travel at up to 0.16 km/s. Another branch, with little or no gap, reaches 0.59 km/s, by the same theory in our own scripts. The second is taken as the magnons' speed.", "The remaining notes are on the crystal's structure and ground state.", "The crystal lies 27 meV per atom above another structure of this formula, a measured one (COD 9007535) in space group P4_2/mnm."]}, "run_times": {"this_property": ["r²SCAN+U single point, 14 runs (spin-polarised): from 6 s (6 atoms, 150 k-points) to 16 s (12 atoms, 80 k-points) on 4 vCPUs, summing to 2.3 min.", "UppASD, classical Heisenberg Monte Carlo temperature scan with the model's ground state and spin waves (4 spins and 108 couplings per cell, supercells of some thousands of spins): 25 s on 16 vCPUs (Intel Xeon).", "Together these used 16 vCPU-minutes."]}}